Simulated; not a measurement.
{"material": "amorphous Zr₀.₉Sn₀.₁O₂ on 4H-SiC", "family": "amorphous insulators on GaN and silicon carbide", "design": {"channel": "4H-SiC", "host": "Zr", "guest": "Sn", "share": 0.1, "nitrogen": 0}, "what": "one cell of amorphous Zr₀.₉Sn₀.₁O₂", "formula": "Sn3Zr30O66", "method": "Quenched from the melt with the learned potential PET-MAD, which also gave the vibrations, and relaxed with its cell in r²SCAN (our DFT code). The gap with vibrations is from one snapshot, so its difference from the gap at rest is noisy. A gap is at Γ. It passes over one filled level for every 20 anions, and up to as many empty ones that are spread over fewer than ten atoms. The optical permittivity is from r²SCAN in VASP.", "check_against_measurements": {"summary": "Barriers for holes were compared with 18 photoemission values from three groups, mostly of simple oxides on GaN. A change of insulator within one group's values was 0.63 eV off, against 1.03 eV for predicting no change, but among the metal oxides alone it was hardly better than predicting no change. Barriers for electrons failed the same check (1.6 eV off, no better than no change), and oxynitrides, the interface's own dipole and the other properties are unchecked.", "properties": {"barrier for holes": {"bar": "missed, with an error in a change of 0.63 eV, where 0.5 was allowed and predicting no change gives 1.03", "least_change_taken_as_resolved": "0.65 eV"}}, "failed": {"barrier for electrons": "an error in a change of 1.63 eV, against a bar of 0.50 and 1.60 for predicting no change"}}, "known_limit": "Against 12 measured cases on GaN and SiC, ten of this method's conduction edges were within about 0.8 eV, as often high as low. MgO's was about 3 eV too low, and that of an oxide of Al and Ti 1.5 eV too high. So a change in the barrier for electrons between insulators was no better than predicting none.", "caveats": ["By our own rule, a cell is partly crystallised if its cations' strongest Bragg peak is over half a perfect crystal's. Glassy ones have 0.15 to 0.4 of it, and some lie between.", "The hybrid's gaps of these glasses can miss those of real films by about 2 eV either way. Silica's is 9.9 eV against a measured 8.9 (Afanas'ev and Stesmans, 2000), and MgO's barriers on GaN are 2.3 eV for holes and 0.1 for electrons, against a measured 1.2 and 2.8 (Supardan and colleagues, 2019)."], "quench_ps": 14.7, "partly_crystallised": false, "density_g_cm3": 5.127, "optical_permittivity_zz": 4.359, "gap_ev": {"r2scan": 4.112, "hse06": 5.182, "dielectric_dependent_pbe0": 5.742, "dielectric_dependent_pbe0_with_vibrations": 5.401}, "cations": {"Sn": {"anions_around": 5.333, "median_bond_angstrom": 2.027}, "Zr": {"anions_around": 6.233, "median_bond_angstrom": 2.11}}, "largest_force_left_ev_angstrom": 0.038, "structure_from_learned_potential": {"lattice_angstrom": [[11.088, 0.0, 0.0], [0.0, 11.088, 0.0], [0.0, 0.0, 11.088]], "sites_fractional": [["Sn", 0.2998, 0.4394, 0.8892], ["Zr", 0.6602, 0.7949, 0.3099], ["Sn", 0.1258, 0.079, 0.8713], ["Zr", 0.9096, 0.4656, 0.3563], ["Zr", 0.8276, 0.0024, 0.0663], ["O", 0.0603, 0.9356, 0.7723], ["O", 0.1043, 0.701, 0.6297], ["Zr", 0.8779, 0.2551, 0.8749], ["O", 0.1564, 0.5379, 0.8149], ["O", 0.6323, 0.4227, 0.1086], ["O", 0.44, 0.0116, 0.1068], ["O", 0.0946, 0.8899, 0.5055], ["O", 0.5822, 0.3996, 0.7112], ["Zr", 0.5581, 0.0638, 0.2411], ["O", 0.5528, 0.9302, 0.3718], ["O", 0.9982, 0.8314, 0.3002], ["O", 0.7786, 0.8496, 0.7101], ["O", 0.8602, 0.2114, 0.6923], ["Zr", 0.4072, 0.9969, 0.9278], ["O", 0.3083, 0.5778, 0.2098], ["O", 0.9455, 0.6725, 0.8289], ["O", 0.1051, 0.6724, 0.0356], ["Zr", 0.2701, 0.0281, 0.1887], ["O", 0.7727, 0.8013, 0.4458], ["Zr", 0.6539, 0.9936, 0.7591], ["O", 0.814, 0.2932, 0.2848], ["Zr", 0.9669, 0.5765, 0.6659], ["Zr", 0.4662, 0.7125, 0.8432], ["O", 0.24, 0.3884, 0.3982], ["O", 0.5701, 0.9011, 0.6177], ["O", 0.0315, 0.3617, 0.2509], ["O", 0.0994, 0.4551, 0.6041], ["O", 0.3515, 0.8229, 0.96], ["O", 0.2373, 0.066, 0.0109], ["O", 0.9334, 0.8574, 0.0183], ["Zr", 0.0217, 0.5169, 0.9449], ["Zr", 0.7585, 0.214, 0.5238], ["O", 0.4212, 0.3254, 0.9504], ["O", 0.2788, 0.0111, 0.7873], ["O", 0.917, 0.4385, 0.7917], ["Zr", 0.4853, 0.3817, 0.5645], ["O", 0.4814, 0.4355, 0.3477], ["O", 0.1805, 0.4343, 0.0286], ["O", 0.8803, 0.5783, 0.0554], ["Zr", 0.4913, 0.0372, 0.5101], ["Zr", 0.2749, 0.7059, 0.0802], ["Zr", 0.913, 0.8482, 0.8321], ["O", 0.5555, 0.11, 0.8877], ["Zr", 0.0014, 0.0002, 0.3864], ["O", 0.9, 0.3538, 0.5055], ["O", 0.9456, 0.6061, 0.4802], ["Zr", 0.6334, 0.3528, 0.2891], ["O", 0.6336, 0.6172, 0.9316], ["O", 0.2633, 0.2456, 0.2127], ["O", 0.6281, 0.1223, 0.6273], ["O", 0.7825, 0.5971, 0.6493], ["O", 0.3864, 0.0797, 0.3323], ["Zr", 0.6729, 0.7456, 0.5854], ["Zr", 0.584, 0.2747, 0.9895], ["O", 0.9295, 0.0637, 0.2089], ["O", 0.778, 0.1859, 0.0433], ["O", 0.7512, 0.5157, 0.289], ["O", 0.5583, 0.2273, 0.1661], ["O", 0.3377, 0.4248, 0.7131], ["O", 0.6879, 0.9544, 0.1733], ["Zr", 0.2606, 0.2107, 0.4069], ["Zr", 0.69, 0.5914, 0.1071], ["Zr", 0.2074, 0.4134, 0.2196], ["O", 0.9783, 0.1131, 0.974], ["O", 0.3339, 0.9621, 0.5544], ["O", 0.1216, 0.176, 0.5254], ["O", 0.5682, 0.6462, 0.7115], ["O", 0.6541, 0.364, 0.4843], ["O", 0.0384, 0.5958, 0.2737], ["O", 0.375, 0.594, 0.9503], ["O", 0.4059, 0.2181, 0.5272], ["O", 0.5606, 0.6981, 0.4417], ["O", 0.2483, 0.849, 0.1882], ["Zr", 0.422, 0.6042, 0.3614], ["Zr", 0.928, 0.2409, 0.1579], ["Sn", 0.0786, 0.7178, 0.4249], ["Zr", 0.9617, 0.7192, 0.1507], ["O", 0.624, 0.1607, 0.3855], ["O", 0.2498, 0.6645, 0.4456], ["O", 0.5401, 0.8819, 0.8536], ["O", 0.3242, 0.7327, 0.7155], ["O", 0.7186, 0.351, 0.8881], ["O", 0.0799, 0.2359, 0.7967], ["Zr", 0.2515, 0.5716, 0.6301], ["Zr", 0.2171, 0.8777, 0.6539], ["O", 0.7923, 0.9938, 0.8828], ["Zr", 0.0293, 0.2868, 0.6235], ["O", 0.8705, 0.0873, 0.4642], ["Zr", 0.6918, 0.5123, 0.7844], ["O", 0.1467, 0.0765, 0.3158], ["O", 0.4091, 0.5425, 0.5375], ["O", 0.551, 0.6707, 0.2098], ["O", 0.9573, 0.3517, 0.0098], ["O", 0.7837, 0.7399, 0.1833]]}, "structure_after_r2scan": {"lattice_angstrom": [[11.059, -0.084, -0.036], [-0.084, 10.795, 0.084], [-0.036, 0.084, 11.255]], "sites_fractional": [["Sn", 0.3002, 0.4344, 0.8986], ["Zr", 0.6677, 0.8013, 0.3069], ["Sn", 0.1209, 0.073, 0.8574], ["Zr", 0.9095, 0.4682, 0.3609], ["Zr", 0.8177, 0.9769, 0.0702], ["O", 0.0666, 0.9232, 0.7605], ["O", 0.1176, 0.6943, 0.6333], ["Zr", 0.8758, 0.2505, 0.8732], ["O", 0.1577, 0.5286, 0.8183], ["O", 0.6453, 0.4268, 0.1118], ["O", 0.425, 0.0352, 0.1021], ["O", 0.0933, 0.8843, 0.5047], ["O", 0.5974, 0.4018, 0.7247], ["Zr", 0.54, 0.0627, 0.2428], ["O", 0.5413, 0.9202, 0.3684], ["O", 0.0018, 0.8264, 0.2991], ["O", 0.7934, 0.8725, 0.6994], ["O", 0.8495, 0.204, 0.6938], ["Zr", 0.4064, 0.0093, 0.9231], ["O", 0.3059, 0.5919, 0.2183], ["O", 0.9448, 0.6741, 0.8298], ["O", 0.1119, 0.6686, 0.0335], ["Zr", 0.2538, 0.045, 0.18], ["O", 0.7856, 0.821, 0.4382], ["Zr", 0.655, 0.9965, 0.7528], ["O", 0.8032, 0.2955, 0.304], ["Zr", 0.9759, 0.5757, 0.6682], ["Zr", 0.4727, 0.7149, 0.8418], ["O", 0.2256, 0.3892, 0.4002], ["O", 0.5857, 0.9065, 0.6048], ["O", 0.0185, 0.361, 0.2503], ["O", 0.1037, 0.4465, 0.6096], ["O", 0.3775, 0.8282, 0.972], ["O", 0.2224, 0.0746, 0.0013], ["O", 0.955, 0.8589, 0.0209], ["Zr", 0.0251, 0.5114, 0.9475], ["Zr", 0.7509, 0.2182, 0.5191], ["O", 0.4225, 0.3176, 0.9562], ["O", 0.2792, 0.0132, 0.785], ["O", 0.9173, 0.4378, 0.7944], ["Zr", 0.4884, 0.3663, 0.5924], ["O", 0.4683, 0.4392, 0.3192], ["O", 0.1827, 0.4323, 0.0358], ["O", 0.8874, 0.5749, 0.0629], ["Zr", 0.4896, 0.0365, 0.5063], ["Zr", 0.2815, 0.7111, 0.0808], ["Zr", 0.9125, 0.8554, 0.8369], ["O", 0.564, 0.1153, 0.8883], ["Zr", 0.9919, 0.9937, 0.39], ["O", 0.8929, 0.3609, 0.5146], ["O", 0.9573, 0.6074, 0.4816], ["Zr", 0.6243, 0.3606, 0.2912], ["O", 0.64, 0.6251, 0.9338], ["O", 0.2496, 0.2481, 0.2167], ["O", 0.6148, 0.138, 0.6275], ["O", 0.7941, 0.6029, 0.6473], ["O", 0.3744, 0.0782, 0.331], ["Zr", 0.6902, 0.752, 0.5792], ["Zr", 0.5905, 0.2748, 0.9936], ["O", 0.9258, 0.0647, 0.2032], ["O", 0.779, 0.171, 0.0364], ["O", 0.7582, 0.5325, 0.2908], ["O", 0.5701, 0.2287, 0.1687], ["O", 0.3474, 0.4208, 0.7254], ["O", 0.6744, 0.9596, 0.1807], ["Zr", 0.2516, 0.207, 0.4088], ["Zr", 0.6966, 0.6014, 0.1062], ["Zr", 0.1957, 0.4241, 0.2273], ["O", 0.948, 0.0701, 0.914], ["O", 0.335, 0.9557, 0.5543], ["O", 0.116, 0.1666, 0.5296], ["O", 0.5855, 0.6586, 0.7153], ["O", 0.6384, 0.3704, 0.4838], ["O", 0.0547, 0.5903, 0.2763], ["O", 0.3764, 0.5944, 0.9509], ["O", 0.3965, 0.2142, 0.5284], ["O", 0.5802, 0.6896, 0.4419], ["O", 0.2329, 0.858, 0.1755], ["Zr", 0.4286, 0.6063, 0.3656], ["Zr", 0.9014, 0.243, 0.1661], ["Sn", 0.0918, 0.7155, 0.4192], ["Zr", 0.9748, 0.7217, 0.1472], ["O", 0.611, 0.1586, 0.3887], ["O", 0.262, 0.6673, 0.4535], ["O", 0.5165, 0.898, 0.8193], ["O", 0.3318, 0.7232, 0.7181], ["O", 0.7266, 0.3585, 0.9007], ["O", 0.0783, 0.2396, 0.7954], ["Zr", 0.2598, 0.5622, 0.6316], ["Zr", 0.2185, 0.8697, 0.6533], ["O", 0.7515, 0.9335, 0.9091], ["Zr", 0.022, 0.2776, 0.6235], ["O", 0.8671, 0.094, 0.4635], ["Zr", 0.7069, 0.5222, 0.7909], ["O", 0.1374, 0.0712, 0.3199], ["O", 0.4153, 0.5235, 0.5345], ["O", 0.5597, 0.6767, 0.2077], ["O", 0.9644, 0.3337, 0.011], ["O", 0.7928, 0.7672, 0.1659]]}, "run_times": ["r²SCAN and HSE06 on the channel's crystal in our DFT code (8 atoms): 8 s on 16 vCPUs (Intel Xeon).", "melt, quench and vibrations of the glass with PET-MAD, 6 runs (99 atoms): 1,696 to 2,419 s each on 4 vCPUs (AMD EPYC).", "r²SCAN relaxation of the glass in our DFT code, 6 runs (99 atoms): 115 to 508 s each on 16 vCPUs (AMD EPYC, Intel Xeon).", "levels of the glass in our DFT code, once with HSE06 and twice with dielectric-dependent PBE0, 6 runs (99 atoms): 220 to 436 s each on 16 vCPUs (AMD EPYC, Intel Xeon).", "melt and quench of the insulator on the channel with PET-MAD, 10 runs (273 atoms): 1,148 to 1,526 s each on 16 vCPUs (AMD EPYC).", "r²SCAN relaxation of the stack in our DFT code, 10 runs (369 atoms): 301 to 759 s each on 16 vCPUs (Intel Xeon)."]}